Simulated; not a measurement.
{"formula": "NiAl", "space_group": "Pm-3m", "property": "relaxed structure and ground state", "method": {"name": "r²SCAN0", "program": "dft", "in_general": "The crystal is relaxed with density functional theory in a plane-wave PAW code, using r²SCAN0, a hybrid of r²SCAN with a quarter of exact exchange, with spin. DFT starts from a learned potential's guess (PET-MAD or PET-OMat) where that lies near the starting structure, and from the starting structure too where the guess goes far. A few collinear magnetic orders are tried wherever a moment survives, and the relaxation keeps the starting symmetry unless such an order lowers it. All this is at 0 K, for perfectly ordered crystals, without zero-point energy, spin–orbit coupling, a Hubbard U or long-range dispersion forces. Here r²SCAN relaxes each crystal first and searches its magnetic orders. r²SCAN0 then relaxes it again on a coarser k-mesh, and its energy is corrected to the usual mesh by the change that r²SCAN shows between the two. In HSE06, where we tested it, that leaves an error of about 2 meV per atom in an insulator, and up to 20 in a metal. Where both functionals give a crystal no moments and a gap of over 0.15 eV, and r²SCAN shows that the coarser mesh displaces its structure, that is corrected in the same way.", "caveats": ["Elemental Ni's magnetic order and energy are in doubt, since its d orbitals have several states. In our tests in HSE06, a ferromagnet of lower symmetry lay 0.05 eV per atom below the cubic one that was compared."]}, "notes": ["r²SCAN0 began from r²SCAN's result, and ran on a coarser k-mesh. Its energy is corrected to the usual mesh by the change that r²SCAN shows between the two, which in a metal leaves it uncertain by 5 to 20 meV per atom.", "Elemental Ni's magnetic order and energy are in doubt, since its d orbitals have several states. In our tests in HSE06, a ferromagnet of lower symmetry lay 0.05 eV per atom below the cubic one that was compared."], "values": {"volume_Å3_per_atom": 11.52, "density_g_per_cm3": 6.17, "formation_energy_eV_per_atom": -0.675, "band_gap_eV": 0.0, "magnetic_order": "none"}, "structure": {"cell": {"a": 2.846}, "sites": [["Ni", "1a", 0, 0, 0], ["Al", "1b", 0.5, 0.5, 0.5]], "relaxed_in": "r²SCAN0", "starting_structure": "a measured one from the Crystallography Open Database", "before_relaxation": {"space_group": "Pm-3m", "cell": {"a": 2.881}, "sites": [["Ni", "1a", 0, 0, 0], ["Al", "1b", 0.5, 0.5, 0.5]]}}, "measured": ["Measured at an unlisted temperature: a = 2.881 Å (Wyckoff, Crystal Structures, volume 1, 1963; COD 9008802). The relaxed volume is 3.6% smaller."], "notes_on_the_results": {"notes": ["Relaxed NiAl: space group Pm-3m, 2 atoms in the primitive cell, 11.52 Å³ per atom, 6.17 g/cm³", "Neighbours: Ni has 8 Al at 2.46 Å and 6 Ni at 2.85 Å. Al has 8 Ni at 2.46 Å and 6 Al at 2.85 Å.", "Formation energy: −0.675 eV per atom, from fcc Ni (space group Fm-3m, antiferromagnetic in the lowest state that our search found in r²SCAN0, unlike the real metal) and fcc Al (space group Fm-3m).", "Magnetism: no moments. No lower state with moments came from a search in r²SCAN, or from a start with high spins in r²SCAN0.", "r²SCAN had relaxed the crystal to 11.74 Å³ per atom.", "Band gap (r²SCAN0): none, so it is a metal."]}, "run_times": {"this_calculation": ["r²SCAN single point, 6 runs (2 atoms): from 3 s (2,048 k-points) to 15 s (2,916 k-points, spin-polarised, light settings) on 4 vCPUs (Intel Xeon), summing to 46 s.", "r²SCAN relaxation, 2 runs (2 atoms, 4 steps): 21 s (3,456 k-points) and 37 s (9,826 k-points) on 4 vCPUs (Intel Xeon).", "r²SCAN0 single point, 3 runs (2 atoms, 2,048 k-points): from 33 s to 61 s (spin-polarised) on 16 vCPUs (AMD EPYC), summing to 2.3 min.", "r²SCAN0 relaxation (2 atoms, 2,048 k-points, 4 steps): 98 s on 16 vCPUs (AMD EPYC).", "Together these used 69 vCPU-minutes."]}}